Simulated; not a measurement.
{"conductor": "CoAl (CsCl type)", "space_group": "Pm-3m (221)", "shape": "a free-standing (110) film", "atoms_in_the_bare_cut's_repeat": "Al6Co6", "cover_on_the_upper_face": "H", "nominal_thickness_nm_at_PBEsol's_lattice": 1.2, "series": ["The (110) films of CoAl (CsCl type), with H on the upper face", "Covers on the 1.20 nm (110) film of CoAl (CsCl type)"], "about": "The ballistic conductance counts the channels that are open along the current, with the atoms at rest. It's the most that this perfect periodic structure could pass, with ideal contacts, and isn't a resistivity: a real line conducts far less once it's longer than a mean free path, and roughness can scatter its surface's states most.", "method": "Plane-wave PAW DFT in VASP, in PBEsol, r²SCAN and RPBE, at 450 eV, with the datasets H, Al and Co, about 13 Å of vacuum and no dipole correction. The structure is PBEsol's, and in r²SCAN and RPBE it's scaled evenly to that method's own bulk volume, without being relaxed again. The self-consistent run, which gives the work function, has a Gaussian smearing of 0.06 eV, and k-points that span 60 Å or more. In its fixed potential we took the bands and their slopes at 1504 k-points in PBEsol, on a mesh that is 3 times as fine near the Fermi level. Our own script then continued each level linearly across its cell of that mesh, found the chemical potential at 300 K, and averaged the number of open channels over the electrons' energies. The bulk's values are calculated likewise, along the same direction. The nominal thickness is that of a layer that holds the conductor's atoms at the bulk's mean volume for an atom. The adsorption energy is over the bare film and half of a molecule of H2, at 0 K and with no zero-point energy, so a negative one binds. 1 fΩ m² is 10⁻¹⁵ Ω m², and one quantum is 77.5 µS.", "structure_found_by": "It's a flat cut through the crystal. It keeps PBEsol's bulk lattice along its plane, in the shortest repeat. PBEsol relaxed all its atoms, both as cut and from a shaken start with no symmetry. The shaken one ended no lower, to within 5 meV, so PBEsol then relaxed the other. Longer repeats and other packings weren't searched, so it needn't be the lowest form, and a real film might reconstruct or break up. One H atom in each repeat was then set on the upper face at 6 places in turn, and the whole film was shaken and relaxed in PBEsol. Those ended up to 0.34 eV apart, and PBEsol relaxed the lowest, in any symmetry that it nearly had and that cost it no energy. It did the same for the next that was over 0.02 eV higher, and this is the lower of the two. Other coverages, other orders and starts beneath the face weren't tried. The cover has one atom in each repeat of the bare film, or 8.9 per nm². It's perfectly ordered, so it changes the bands but scatters nothing. Its atoms lie 2.8 Å apart, in rows that are 4.0 Å apart and run at 0° to [001] and 90° to [1-10]. PBEsol's relaxation has 0.1 eV of smearing, and k-points that span 40 Å or more. With those it also tried a start with parallel moments and one with mixed signs. No moment of 0.1 μB stayed that lowers the cell by 3 meV, so the final runs start with no spin.", "tests": "Our sums gave free electrons' exact conductance within 1% in one, two and three dimensions, but they can miscount at a node or a small gap, usually upwards, unless the mesh there is very fine. Several metals' bulk conductances are within about 1% of those that a second code, our DFT code, gave by another method, and CoSi's and CuAl2's within 3%. A finer mesh moved most tested bulks' by at most about 1%. In seven films, of Cu, Ru, Mo, NiAl, MoP, CoSi and NbAs, a cutoff of 600 eV, 5 Å more vacuum, denser k-points or a finer mesh for the bands moved r²SCAN's conductance by at most 1.1%, its excess energy by 0.4% and its work function by 0.03 eV (0.7%). ", "lab_check": "The conductance hasn't been checked against measurements. The work functions missed our check, on 24 clean faces of ten elements, in films of 1.5 nm or more, against Derry, Kern and Worth's recommended values (as arXiv:1902.07811 quotes them). On average r²SCAN's were 0.28 eV (5.9%) off, PBEsol's 0.20 eV (4.2%) and RPBE's 0.41 eV (8.7%), mostly too low, where our mark was 5%. Their changes between faces were 38 to 43% off, against a mark of 35%, though about 89% had the right sign.", "results": {"PBEsol": {"ballistic_conductance_along": {"[001]": {"in_quanta_of_2e2_over_h_per_nm_of_width": 8.37, "per_area_of_the_cross_section_per_fOhm_m2": 0.542, "the_bulk's_per_fOhm_m2": 0.486, "over_the_bulk's": 1.11, "over_the_bare_film's": 0.835, "quanta_with_the_chemical_potential_shifted_by_eV": {"-0.2": 11.1, "-0.1": 10.3, "+0.1": 8.17, "+0.2": 8.32}, "conductivity_over_the_bulk's_if_all_states_had_one_lifetime": 0.908}, "[1-10]": {"in_quanta_of_2e2_over_h_per_nm_of_width": 6.67, "per_area_of_the_cross_section_per_fOhm_m2": 0.432, "the_bulk's_per_fOhm_m2": 0.436, "over_the_bulk's": 0.99, "over_the_bare_film's": 1.03, "quanta_with_the_chemical_potential_shifted_by_eV": {"-0.2": 7.38, "-0.1": 7.06, "+0.1": 6.25, "+0.2": 6.34}, "conductivity_over_the_bulk's_if_all_states_had_one_lifetime": 0.838}}, "density_of_states_at_the_chemical_potential_per_eV_and_atom_of_the_conductor": 0.398, "the_bulk's_density_of_states": 0.343, "mean_of_the_two_faces'_work_functions_eV": 4.81, "adsorption_energy_eV_per_atom": -0.9}, "r²SCAN": {"lengths_scaled_by": 0.9994, "ballistic_conductance_along": {"[001]": {"in_quanta_of_2e2_over_h_per_nm_of_width": 8.99, "per_area_of_the_cross_section_per_fOhm_m2": 0.582, "the_bulk's_per_fOhm_m2": 0.416, "over_the_bulk's": 1.4, "over_the_bare_film's": 0.857, "quanta_with_the_chemical_potential_shifted_by_eV": {"-0.2": 10.7, "-0.1": 10.6, "+0.1": 7.64, "+0.2": 7.61}, "conductivity_over_the_bulk's_if_all_states_had_one_lifetime": 1.08}, "[1-10]": {"in_quanta_of_2e2_over_h_per_nm_of_width": 6.39, "per_area_of_the_cross_section_per_fOhm_m2": 0.414, "the_bulk's_per_fOhm_m2": 0.379, "over_the_bulk's": 1.09, "over_the_bare_film's": 0.983, "quanta_with_the_chemical_potential_shifted_by_eV": {"-0.2": 6.94, "-0.1": 6.99, "+0.1": 5.63, "+0.2": 5.35}, "conductivity_over_the_bulk's_if_all_states_had_one_lifetime": 0.84}}, "density_of_states_at_the_chemical_potential_per_eV_and_atom_of_the_conductor": 0.487, "the_bulk's_density_of_states": 0.299, "mean_of_the_two_faces'_work_functions_eV": 4.78, "adsorption_energy_eV_per_atom": -0.75}, "RPBE": {"lengths_scaled_by": 1.0172, "ballistic_conductance_along": {"[001]": {"in_quanta_of_2e2_over_h_per_nm_of_width": 8.24, "per_area_of_the_cross_section_per_fOhm_m2": 0.524, "the_bulk's_per_fOhm_m2": 0.467, "over_the_bulk's": 1.12, "over_the_bare_film's": 0.831, "quanta_with_the_chemical_potential_shifted_by_eV": {"-0.2": 10.8, "-0.1": 10.2, "+0.1": 7.99, "+0.2": 8.31}, "conductivity_over_the_bulk's_if_all_states_had_one_lifetime": 0.913}, "[1-10]": {"in_quanta_of_2e2_over_h_per_nm_of_width": 6.5, "per_area_of_the_cross_section_per_fOhm_m2": 0.414, "the_bulk's_per_fOhm_m2": 0.419, "over_the_bulk's": 0.987, "over_the_bare_film's": 1.02, "quanta_with_the_chemical_potential_shifted_by_eV": {"-0.2": 7.19, "-0.1": 7.03, "+0.1": 6.0, "+0.2": 6.34}, "conductivity_over_the_bulk's_if_all_states_had_one_lifetime": 0.825}}, "density_of_states_at_the_chemical_potential_per_eV_and_atom_of_the_conductor": 0.441, "the_bulk's_density_of_states": 0.374, "mean_of_the_two_faces'_work_functions_eV": 4.61, "adsorption_energy_eV_per_atom": -0.52}}, "agreement_on_the_conductance_per_area": {"[001]": {"range_across_methods_as_percent_of_their_mean": 11, "it_is": "above the bulk's in every method"}, "[1-10]": {"range_across_methods_as_percent_of_their_mean": 4, "it_is": "within 3% of the bulk's in at least one method"}}, "inside_the_film": {"about": "In PBEsol. The shares of the conductance along [001] weigh each state by its projections on the atoms' spheres, which favour d orbitals.", "layers": 6, "spacings_of_the_top_layers_in_the_bulk_and_here_A": [[1.996, 2.019], [1.996, 1.993], [1.996, 1.998]], "the_cover": {"atoms_per_nm2": 8.9, "height_over_the_conductor's_highest_atom_A": 0.88, "bonds_within_1.25_times_its_shortest_A": {"Co": [1.71, 1.71]}, "percent_of_the_conductance": 0.2}, "percent_of_the_conductance_by_layer_from_the_top": [["AlCo", 21.8], ["AlCo", 9.1], ["AlCo", 9.0], ["AlCo", 11.0], ["AlCo", 15.4], ["AlCo", 33.5]]}, "structure_in_PBEsol": {"repeat_A": [[2.8232, 0.0, 0.0], [0.0, 3.9926, 0.0]], "currents'_directions": {"[001]": [1.0, 0.0, 0.0], "[1-10]": [0.0, 1.0, 0.0]}, "atoms_A": [["Al", 1.407, -0.165, 7.436], ["Co", -0.005, 1.831, 7.634], ["Al", 1.407, 1.831, 9.541], ["Co", -0.005, -0.165, 9.555], ["Al", 1.407, -0.165, 11.529], ["Co", -0.005, 1.831, 11.547], ["Al", 1.407, 1.831, 13.541], ["Co", -0.005, -0.165, 13.531], ["Al", 1.407, -0.165, 15.527], ["Co", -0.005, 1.831, 15.53], ["Al", 1.407, 1.831, 17.59], ["Co", -0.005, -0.165, 17.505], ["H", 1.407, 3.828, 18.472]]}, "run_times": ["PBEsol relaxation of a bulk crystal, in VASP (2 atoms): 5 s on 16 vCPUs (AMD EPYC).", "PBEsol bands of a bulk crystal, in VASP (2 atoms): 82 s on 16 vCPUs (AMD EPYC).", "r²SCAN relaxation of a bulk crystal, in VASP, 2 runs (2 atoms): 16 to 30 s each on 16 vCPUs (AMD EPYC).", "r²SCAN bands of a bulk crystal, in VASP (2 atoms): 194 s on 16 vCPUs (AMD EPYC).", "RPBE relaxation of a bulk crystal, in VASP, 2 runs (2 atoms): 6 to 12 s each on 16 vCPUs (AMD EPYC).", "RPBE bands of a bulk crystal, in VASP (2 atoms): 70 s on 16 vCPUs (AMD EPYC).", "PBEsol relaxation of a film, in VASP, 13 runs (12 to 13 atoms): 40 to 1,211 s each on 16 vCPUs (AMD EPYC, Intel Xeon).", "PBEsol single point of a film, in VASP, 7 runs (12 to 13 atoms): 142 to 378 s each on 16 vCPUs (AMD EPYC, Intel Xeon).", "PBEsol bands of a film, in VASP, 2 runs (12 to 13 atoms): 1,758 to 2,085 s each on 16 vCPUs (Intel Xeon).", "PBEsol single point of a bulk crystal, in VASP (2 atoms): 19 s on 16 vCPUs (AMD EPYC).", "r²SCAN bands of a film, in VASP, 2 runs (12 to 13 atoms): 5,087 to 8,408 s each on 16 vCPUs (AMD EPYC).", "r²SCAN single point of a bulk crystal, in VASP (2 atoms): 67 s on 16 vCPUs (AMD EPYC).", "RPBE bands of a film, in VASP, 2 runs (12 to 13 atoms): 1,917 to 3,027 s each on 16 vCPUs (AMD EPYC, Intel Xeon).", "RPBE single point of a bulk crystal, in VASP (2 atoms): 67 s on 16 vCPUs (AMD EPYC).", "PBEsol relaxation of a film, in VASP, which ended unfinished (13 atoms): 1,725 s on 16 vCPUs (AMD EPYC).", "PBEsol relaxation of a molecule, in VASP, 2 runs (2 atoms): 6 to 11 s each on 16 vCPUs (AMD EPYC, Intel Xeon).", "PBEsol single point of a molecule, in VASP (2 atoms): 7 s on 16 vCPUs (AMD EPYC).", "r²SCAN single point of a film, in VASP (12 atoms): 340 s on 16 vCPUs (AMD EPYC).", "r²SCAN relaxation of a molecule, in VASP, 2 runs (2 atoms): 26 to 31 s each on 16 vCPUs (AMD EPYC).", "r²SCAN single point of a molecule, in VASP (2 atoms): 12 s on 16 vCPUs (AMD EPYC).", "RPBE single point of a film, in VASP (12 atoms): 124 s on 16 vCPUs (AMD EPYC).", "RPBE relaxation of a molecule, in VASP, 2 runs (2 atoms): 6 to 25 s each on 16 vCPUs (AMD EPYC).", "RPBE single point of a molecule, in VASP (2 atoms): 8 s on 16 vCPUs (AMD EPYC)."]}